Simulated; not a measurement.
{"formula": "CsBe4(BO3)3", "space_group": "Pnma", "property": "band gap under pressure", "method": {"name": "r²SCAN, from cells of slightly less and more volume with the shape and atoms relaxed, at 0 K", "program": "dft", "known_error": "In our tests of r²SCAN on nine mostly stiff crystals without moments, the gap's dE/d ln V was on average 1.0 eV from the measured one and its dE/dP 7 meV per GPa, though a soft crystal's error per GPa can be many times that."}, "notes": ["The remaining notes are on the crystal's structure and ground state.", "The gap in r²SCAN is typically 20 to 30% too narrow, by our tests."], "values": {"gap_slope_with_pressure_meV_per_GPa": 84.3, "gap_slope_with_log_volume_eV": -6.23, "least_direct_gap_slope_with_log_volume_eV": -6.63, "hydrostatic_bulk_modulus_GPa": 73.9}, "structure": {"cell": {"a": 8.386, "b": 13.371, "c": 6.46}, "sites": [["Cs", "4c", 0.0842, 0.25, 0.1584], ["Be", "8d", 0.0628, 0.5586, 0.4122], ["Be", "8d", 0.2257, 0.1423, 0.6434], ["B", "4c", 0.4533, 0.25, 0.8143], ["B", "8d", 0.173, 0.5312, 0.809], ["O", "4c", 0.3042, 0.25, 0.7268], ["O", "8d", 0.0289, 0.1619, 0.6418], ["O", "8d", 0.0526, 0.5336, 0.6606], ["O", "8d", 0.203, 0.6114, 0.927], ["O", "8d", 0.2402, 0.5578, 0.322]], "relaxed_in": "r²SCAN", "starting_structure": "a calculated one from the Materials Project"}, "ground_state": {"method": "r²SCAN", "program": "dft", "energy_above_hull_meV_per_atom": 0, "band_gap_eV": 6.07, "magnetic_order": "none"}, "notes_on_the_results": {"notes": ["With 2% less and more volume (steps of 0.02 in ln V), and the shape and atoms relaxed, the pressure changes by +1.48 and −1.47 GPa, which is a bulk modulus of 73.9 GPa. Each 1% of volume changes a by 0.18%, b by 0.06% and c by 0.76%.", "The r²SCAN gap changes by +125 meV when squeezed and by −124 meV when stretched, so dE/d ln V is −6.23 eV and dE/dP is 84.3 meV per GPa.", "The least direct gap changes by +133 meV when squeezed and by −133 meV when stretched, so its dE/d ln V is −6.63 eV and its dE/dP is 89.8 meV per GPa."]}, "run_times": {"this_property": ["r²SCAN relaxation in a fixed cell, 6 runs (68 atoms, 48 k-points): from 17 s (3 steps) to 31 s (4 steps) on 16 vCPUs (AMD EPYC), summing to 2.5 min.", "r²SCAN single point with band energies, 3 runs (68 atoms, 18 k-points, bands at 34 k-points): 25 to 32 s each on 16 vCPUs, summing to 82 s.", "Together these used 62 vCPU-minutes."]}}